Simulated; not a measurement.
{"formula": "Be2GeSiN4", "space_group": "I-4", "property": "phonon spectrum", "method": {"name": "harmonic phonons by finite displacements in r²SCAN", "program": "The DFT code for the forces and phonopy 4.13 for the interpolation, with our own scripts for the force constants and sums", "known_error": "In our tests of r²SCAN on insulators without moments, the highest optical frequency at Γ, without any longitudinal shift, was typically 1.3% from the measured one (91 crystals) and the entropy at 298 K 1.2% (62), with nine in ten within about 6 and 4%, but one soft polar mode was 30% too low."}, "notes": ["The force constants are from frozen waves at 10 distinct wavevectors, on a superlattice that is at least 11 Å across.", "The LO–TO splitting is from Born charges and ε∞ found by perturbation theory with r²SCAN.", "The optical frequencies at Γ are without the shift of the longitudinal modes.", "The sums over the modes are given whether or not the crystal survives to each temperature, and leave out anharmonicity and thermal expansion.", "An instability between the calculated wavevectors could be missed, as could a weak one to a uniform strain.", "The Debye temperature is that of a Debye spectrum with the same mean frequency, and can lie far from the usual one, which rests on the sound waves.", "The dispersion's lines are in the reciprocal axes of the conventional cell, and run from Γ up to the wave that doubles the primitive cell. A point with * is interpolated, which is least sure for the lowest branches, and can make a real mode imaginary. At ζ = 0 the longitudinal modes have their shift for that direction.", "Wavevectors q are in the reciprocal axes of the conventional cell.", "The remaining notes are on the crystal's structure and ground state.", "The gap in r²SCAN is typically 20 to 30% too narrow, by our tests."], "structure": {"cell": {"a": 4.115, "c": 8.267}, "sites": [["Be", "2a", 0, 0, 0], ["Be", "2c", 0, 0.5, 0.25], ["Ge", "2b", 0, 0, 0.5], ["Si", "2d", 0, 0.5, 0.75], ["N", "8g", 0.2377, 0.2441, 0.8704]], "relaxed_in": "r²SCAN", "starting_structure": "a calculated one from the Open Quantum Materials Database"}, "values": {"has_imaginary_modes": false, "highest_frequency_cm-1": 1022, "optical_frequencies_at_gamma_cm-1": [339, 339, 371, 510, 530, 530, 623, 623, 645, 657, 657, 666, 697, 710, 710, 729, 772, 825, 825, 843, 853], "highest_longitudinal_frequency_at_gamma_cm-1": 1022, "frequencies_at_zone_boundary_cm-1": {"q = (1/2, 0, 1/2)": [194, 227, 254, 339, 380, 405, 478, 489, 508, 540, 624, 627, 633, 651, 656, 684, 711, 725, 751, 812, 824, 861, 902, 956], "q = (1/2, 1/2, 0)": [195, 213, 214, 304, 331, 361, 428, 470, 548, 548, 634, 642, 644, 657, 677, 693, 705, 744, 772, 814, 834, 852, 870, 888], "q = (0, 0, 1)": [207, 207, 268, 306, 306, 422, 456, 456, 478, 496, 617, 617, 681, 687, 704, 704, 731, 731, 767, 770, 832, 832, 929, 991]}, "dispersion_cm-1": {"(ζ, 0, 0)": {"ζ = 0": [0, 0, 0, 339, 343, 371, 510, 530, 538, 623, 626, 645, 657, 660, 666, 697, 710, 729, 772, 772, 825, 843, 853, 1002], "ζ = 1/4*": [131, 140, 177, 339, 359, 367, 473, 528, 549, 595, 620, 631, 636, 661, 668, 700, 706, 721, 765, 789, 827, 849, 866, 988], "ζ = 1/2": [211, 221, 233, 339, 384, 412, 451, 501, 521, 554, 597, 626, 642, 652, 661, 686, 707, 724, 751, 808, 828, 864, 898, 961], "ζ = 3/4*": [213, 222, 241, 343, 344, 424, 448, 472, 502, 511, 619, 627, 642, 670, 678, 710, 712, 716, 748, 804, 826, 868, 918, 964], "ζ = 1": [207, 207, 268, 306, 306, 422, 456, 456, 478, 496, 617, 617, 681, 687, 704, 704, 731, 731, 767, 770, 832, 832, 929, 991]}, "(ζ, ζ, 0)": {"ζ = 0": [0, 0, 0, 339, 343, 371, 510, 530, 538, 623, 626, 645, 657, 660, 666, 697, 710, 729, 772, 772, 825, 843, 853, 1002], "ζ = 1/8*": [72, 103, 145, 333, 356, 368, 482, 531, 548, 607, 620, 636, 652, 658, 672, 701, 714, 718, 772, 777, 828, 845, 856, 994], "ζ = 1/4": [138, 185, 235, 322, 352, 381, 442, 493, 548, 591, 617, 638, 655, 659, 670, 691, 711, 718, 777, 782, 835, 846, 856, 970], "ζ = 3/8*": [182, 215, 234, 319, 344, 364, 413, 492, 521, 578, 630, 637, 655, 660, 673, 690, 710, 729, 775, 801, 838, 845, 853, 928], "ζ = 1/2": [195, 213, 214, 304, 331, 361, 428, 470, 548, 548, 634, 642, 644, 657, 677, 693, 705, 744, 772, 814, 834, 852, 870, 888]}, "(0, 0, ζ)": {"ζ = 0": [0, 0, 0, 339, 339, 380, 512, 530, 530, 623, 623, 645, 657, 657, 697, 710, 710, 727, 752, 772, 825, 825, 843, 1022], "ζ = 1/4*": [74, 74, 97, 334, 334, 379, 508, 518, 518, 621, 621, 632, 670, 670, 694, 711, 711, 716, 753, 772, 826, 826, 859, 1019], "ζ = 1/2": [139, 139, 185, 323, 323, 380, 491, 491, 497, 592, 619, 619, 689, 691, 691, 699, 716, 716, 758, 772, 828, 828, 889, 1010], "ζ = 3/4*": [188, 188, 248, 311, 311, 395, 467, 467, 486, 535, 617, 617, 683, 690, 702, 702, 726, 726, 764, 771, 830, 830, 916, 998], "ζ = 1": [207, 207, 268, 306, 306, 422, 456, 456, 478, 496, 617, 617, 681, 687, 704, 704, 731, 731, 767, 770, 832, 832, 929, 991]}}, "density_of_states": {"bin_width_cm-1": 100, "percent_of_modes": [0, 4, 8, 11, 9, 9, 24, 15, 15, 5, 0]}, "mean_frequency_cm-1": 589, "mean_frequency_by_element_cm-1": {"Be": 619, "Ge": 297, "Si": 542, "N": 660}, "debye_temperature_of_the_mean_frequency_K": 1131, "widest_gap_cm-1": 36, "branch_groups": [{"branches": 3, "range_cm-1": [0, 268], "kinetic_energy_percent": {"Ge": 71, "N": 17}}, {"branches": 21, "range_cm-1": [304, 1022], "kinetic_energy_percent": {"N": 55, "Be": 28, "Si": 13}}], "zero_point_energy_meV_per_atom": 109.6, "vibrational_free_energy_meV_per_atom": {"50 K": 110, "100 K": 109, "200 K": 107, "298 K": 100, "600 K": 53, "1000 K": -58}, "vibrational_entropy_J_per_K_mol_atoms": {"50 K": 0.1, "100 K": 0.9, "200 K": 4.3, "298 K": 8.6, "600 K": 20.9, "1000 K": 32.2}, "isochoric_heat_capacity_J_per_K_mol_atoms": {"50 K": 0.4, "100 K": 2.4, "200 K": 8.1, "298 K": 13.5, "600 K": 20.9, "1000 K": 23.3}, "isochoric_specific_heat_at_298_K_J_per_g_K": 0.616, "mean_on_site_force_constant_N_per_m": {"Be": 214, "Ge": 504, "Si": 576, "N": 389}, "rms_displacement_along_one_axis_at_298_K_Å": {"Be": 0.066, "Ge": 0.048, "Si": 0.049, "N": 0.055}, "rms_displacement_along_one_axis_at_0_K_Å": {"Be": 0.057, "Ge": 0.031, "Si": 0.037, "N": 0.046}, "rms_displacement_by_axis_at_298_K_Å": {"Be": {"c": 0.066, "perpendicular to c": 0.065}, "Ge": {"c": 0.048, "perpendicular to c": 0.048}, "Si": {"c": 0.048, "perpendicular to c": 0.049}, "N": {"c": 0.055, "perpendicular to c": 0.055}}}, "ground_state": {"method": "r²SCAN", "program": "dft", "energy_above_hull_meV_per_atom": 7, "magnetic_order": "none"}, "notes_on_the_results": {"notes": ["The zone's boundary is listed only where a wave doubles the cell. The softest mode there has 70% of its kinetic energy on Ge, 16% on N and 12% on Si. Ge moves furthest."]}, "run_times": {"this_property": ["r²SCAN single point, 128 runs: from 4 s (8 atoms, 128 k-points) to 71 s (32 atoms, 32 k-points) on 4 vCPUs, summing to 39 min.", "r²SCAN single point, 3 runs: from 3 s (16 atoms, 64 k-points) to 3 s (32 atoms, 32 k-points) on one H100 GPU, summing to 8 s.", "r²SCAN single point (32 atoms, 32 k-points): 8 s on 16 vCPUs (Intel Xeon).", "r²SCAN DFPT permittivity and Born charges with their ground state (8 atoms, 128 k-points, further k-points of its own for the field's response): 10 s on 4 vCPUs (Intel Xeon 6975P-C).", "phonopy, phonon spectrum and thermal properties from given force constants (8 atoms): 5 s on 4 vCPUs (AMD EPYC).", "phonopy, phonon density of states from given force constants (8 atoms): 4 s on 4 vCPUs (AMD EPYC).", "phonopy, phonon dispersion from given force constants (8 atoms): 2 s on 4 vCPUs (Intel Xeon).", "Together these used 2.7 vCPU-hours and 8 s of an H100."]}}